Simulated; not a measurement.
{"formula": "Ag2MgP2S6", "space_group": "C2/c", "property": "infrared spectrum", "method": {"name": "r²SCAN+rVV10, from the harmonic vibrations at Γ and the Born charges, with the response to a field in r²SCAN", "program": "dft", "known_error": "In our tests of r²SCAN on 200 measured infrared and Raman lines of 41 crystals, half of the frequencies were within 1.6% and nine in ten within 7%, soft ones worst, but no intensity was compared with a measurement."}, "notes": ["By symmetry, the optical modes are 16Ag + 17Bg, seen in Raman spectra alone; and 15Au + 15Bu, seen in infrared spectra alone.", "Only a few kinds of bond are examined in naming a mode's motion, so it may also stretch others.", "The lines are at their harmonic, transverse frequencies. Stability away from Γ wasn't calculated. Intensities are areas, averaged over directions and for a mole of the formula as it's written. A relative one has the largest as 100, and is null where symmetry forbids the line. Brackets give the direction of the field that is absorbed. Only the main shares of the kinetic energy are given.", "The remaining notes are on the crystal's structure and ground state.", "r²SCAN+rVV10 puts Cu's and Ag's filled d levels too high, so such a compound's gap is typically 0.6 to 1.1 eV too narrow, and can close."], "values": {"infrared_active_lines": 30, "strongest_line_cm-1": 557, "its_intensity_km_per_mol": 836, "total_intensity_km_per_mol": 3101, "highest_polar_longitudinal_frequency_cm-1": 585, "lines": [{"frequency_cm-1": 23, "symmetry": "Bg", "relative_intensity": null, "raman_active": true, "kinetic_energy": "Ag 99%"}, {"frequency_cm-1": 25, "symmetry": "Bu (⊥ b)", "relative_intensity": 3, "raman_active": false, "kinetic_energy": "Ag 56%, S 30%"}, {"frequency_cm-1": 25, "symmetry": "Ag", "relative_intensity": null, "raman_active": true, "kinetic_energy": "Ag 49%, S 36%"}, {"frequency_cm-1": 26, "symmetry": "Bg", "relative_intensity": null, "raman_active": true, "kinetic_energy": "Ag 49%, S 36%"}, {"frequency_cm-1": 53, "symmetry": "Bu (⊥ b)", "relative_intensity": 0, "raman_active": false, "kinetic_energy": "Ag 67%, S 29%"}, {"frequency_cm-1": 53, "symmetry": "Au (∥ b)", "relative_intensity": 0, "raman_active": false, "kinetic_energy": "Ag 69%, S 28%"}, {"frequency_cm-1": 54, "symmetry": "Ag", "relative_intensity": null, "raman_active": true, "kinetic_energy": "Ag 70%, S 27%"}, {"frequency_cm-1": 55, "symmetry": "Bg", "relative_intensity": null, "raman_active": true, "kinetic_energy": "Ag 70%, S 27%"}, {"frequency_cm-1": 58, "symmetry": "Ag", "relative_intensity": null, "raman_active": true, "kinetic_energy": "Ag 99%"}, {"frequency_cm-1": 59, "symmetry": "Au (∥ b)", "relative_intensity": 0, "raman_active": false, "kinetic_energy": "Ag 99%"}, {"frequency_cm-1": 85, "symmetry": "Bg", "relative_intensity": null, "raman_active": true, "kinetic_energy": "S 65%, P 21%"}, {"frequency_cm-1": 110, "symmetry": "Au (∥ b)", "relative_intensity": 0, "raman_active": false, "kinetic_energy": "Ag 39%, S 37%"}, {"frequency_cm-1": 110, "symmetry": "Bu (⊥ b)", "relative_intensity": 0, "raman_active": false, "kinetic_energy": "Ag 40%, S 35%"}, {"frequency_cm-1": 111, "symmetry": "Bg", "relative_intensity": null, "raman_active": true, "kinetic_energy": "S 39%, Ag 33%"}, {"frequency_cm-1": 113, "symmetry": "Ag", "relative_intensity": null, "raman_active": true, "kinetic_energy": "S 39%, Ag 34%"}, {"frequency_cm-1": 147, "symmetry": "Au (∥ b)", "relative_intensity": 2, "raman_active": false, "kinetic_energy": "S 57%, Ag 24%"}, {"frequency_cm-1": 147, "symmetry": "Bu (⊥ b)", "relative_intensity": 2, "raman_active": false, "kinetic_energy": "S 58%, Ag 23%"}, {"frequency_cm-1": 149, "symmetry": "Ag", "relative_intensity": null, "raman_active": true, "kinetic_energy": "S 58%, Ag 22%"}, {"frequency_cm-1": 150, "symmetry": "Bg", "relative_intensity": null, "raman_active": true, "kinetic_energy": "S 61%, Ag 18%"}, {"frequency_cm-1": 167, "symmetry": "Au (∥ b)", "relative_intensity": 0, "raman_active": false, "kinetic_energy": "S 88%"}, {"frequency_cm-1": 168, "symmetry": "Ag", "relative_intensity": null, "raman_active": true, "kinetic_energy": "S 90%"}, {"frequency_cm-1": 169, "symmetry": "Bg", "relative_intensity": null, "raman_active": true, "kinetic_energy": "S 56%, Mg 24%, P 16%"}, {"frequency_cm-1": 173, "symmetry": "Bu (⊥ b)", "relative_intensity": 1, "raman_active": false, "kinetic_energy": "S 41%, Mg 34%, P 24%"}, {"frequency_cm-1": 174, "symmetry": "Bu (⊥ b)", "relative_intensity": 0, "raman_active": false, "kinetic_energy": "S 84%"}, {"frequency_cm-1": 179, "symmetry": "Bg", "relative_intensity": null, "raman_active": true, "kinetic_energy": "S 66%, Mg 16%"}, {"frequency_cm-1": 199, "symmetry": "Au (∥ b)", "relative_intensity": 1, "raman_active": false, "kinetic_energy": "S 90%"}, {"frequency_cm-1": 200, "symmetry": "Bg", "relative_intensity": null, "raman_active": true, "kinetic_energy": "S 64%"}, {"frequency_cm-1": 201, "symmetry": "Bu (⊥ b)", "relative_intensity": 12, "raman_active": false, "kinetic_energy": "S 64%"}, {"frequency_cm-1": 202, "symmetry": "Ag", "relative_intensity": null, "raman_active": true, "kinetic_energy": "S 71%, P 17%"}, {"frequency_cm-1": 203, "symmetry": "Au (∥ b)", "relative_intensity": 5, "raman_active": false, "kinetic_energy": "S 75%"}, {"frequency_cm-1": 211, "symmetry": "Ag", "relative_intensity": null, "raman_active": true, "kinetic_energy": "S 97%"}, {"frequency_cm-1": 221, "symmetry": "Bu (⊥ b)", "relative_intensity": 23, "raman_active": false, "kinetic_energy": "S 55%, Mg 39%"}, {"frequency_cm-1": 226, "symmetry": "Bg", "relative_intensity": null, "raman_active": true, "kinetic_energy": "S 52%, Mg 42%"}, {"frequency_cm-1": 237, "symmetry": "Bg", "relative_intensity": null, "raman_active": true, "kinetic_energy": "S 72%, P 15%"}, {"frequency_cm-1": 239, "symmetry": "Bu (⊥ b)", "relative_intensity": 8, "raman_active": false, "kinetic_energy": "S 68%, Mg 16%, P 15%"}, {"frequency_cm-1": 240, "symmetry": "Au (∥ b)", "relative_intensity": 0, "raman_active": false, "kinetic_energy": "S 98%"}, {"frequency_cm-1": 243, "symmetry": "Ag", "relative_intensity": null, "raman_active": true, "kinetic_energy": "S 61%, Mg 34%"}, {"frequency_cm-1": 245, "symmetry": "Au (∥ b)", "relative_intensity": 32, "raman_active": false, "kinetic_energy": "Mg 53%, S 40%"}, {"frequency_cm-1": 247, "symmetry": "Ag", "relative_intensity": null, "raman_active": true, "kinetic_energy": "S 77%, Mg 19%"}, {"frequency_cm-1": 293, "symmetry": "Bu (⊥ b)", "relative_intensity": 11, "raman_active": false, "kinetic_energy": "S 87%"}, {"frequency_cm-1": 295, "symmetry": "Ag", "relative_intensity": null, "raman_active": true, "kinetic_energy": "S 86%"}, {"frequency_cm-1": 295, "symmetry": "Bg", "relative_intensity": null, "raman_active": true, "kinetic_energy": "S 87%"}, {"frequency_cm-1": 297, "symmetry": "Au (∥ b)", "relative_intensity": 10, "raman_active": false, "kinetic_energy": "S 86%"}, {"frequency_cm-1": 306, "symmetry": "Bg", "relative_intensity": null, "raman_active": true, "kinetic_energy": "S 83%"}, {"frequency_cm-1": 308, "symmetry": "Bu (⊥ b)", "relative_intensity": 2, "raman_active": false, "kinetic_energy": "S 82%"}, {"frequency_cm-1": 310, "symmetry": "Au (∥ b)", "relative_intensity": 9, "raman_active": false, "kinetic_energy": "S 80%"}, {"frequency_cm-1": 312, "symmetry": "Ag", "relative_intensity": null, "raman_active": true, "kinetic_energy": "S 80%"}, {"frequency_cm-1": 350, "symmetry": "Bu (⊥ b)", "relative_intensity": 21, "raman_active": false, "kinetic_energy": "Mg 46%, S 45%"}, {"frequency_cm-1": 361, "symmetry": "Bg", "relative_intensity": null, "raman_active": true, "kinetic_energy": "S 51%, Mg 44%"}, {"frequency_cm-1": 367, "symmetry": "Au (∥ b)", "relative_intensity": 0, "raman_active": false, "kinetic_energy": "S 80%, P 20%"}, {"frequency_cm-1": 367, "symmetry": "Ag", "relative_intensity": null, "raman_active": true, "kinetic_energy": "S 80%, P 20%"}, {"frequency_cm-1": 444, "symmetry": "Bu (⊥ b)", "relative_intensity": 21, "raman_active": false, "kinetic_energy": "S 71%, P 28%", "motion": "stretches P–S"}, {"frequency_cm-1": 455, "symmetry": "Bg", "relative_intensity": null, "raman_active": true, "kinetic_energy": "S 67%, P 30%", "motion": "stretches P–S"}, {"frequency_cm-1": 546, "symmetry": "Au (∥ b)", "relative_intensity": 50, "raman_active": false, "kinetic_energy": "P 69%, S 31%", "motion": "stretches P–S"}, {"frequency_cm-1": 546, "symmetry": "Ag", "relative_intensity": null, "raman_active": true, "kinetic_energy": "P 69%, S 31%", "motion": "stretches P–S"}, {"frequency_cm-1": 550, "symmetry": "Bg", "relative_intensity": null, "raman_active": true, "kinetic_energy": "P 64%, S 35%", "motion": "stretches P–S"}, {"frequency_cm-1": 550, "symmetry": "Bu (⊥ b)", "relative_intensity": 5, "raman_active": false, "kinetic_energy": "P 64%, S 36%", "motion": "stretches P–S"}, {"frequency_cm-1": 551, "symmetry": "Ag", "relative_intensity": null, "raman_active": true, "kinetic_energy": "P 66%, S 34%", "motion": "stretches P–S"}, {"frequency_cm-1": 553, "symmetry": "Au (∥ b)", "relative_intensity": 30, "raman_active": false, "kinetic_energy": "P 68%, S 32%", "motion": "stretches P–S"}, {"frequency_cm-1": 557, "symmetry": "Bu (⊥ b)", "relative_intensity": 100, "raman_active": false, "kinetic_energy": "P 62%, S 38%", "motion": "stretches P–S"}, {"frequency_cm-1": 557, "symmetry": "Bg", "relative_intensity": null, "raman_active": true, "kinetic_energy": "P 61%, S 39%", "motion": "stretches P–S"}, {"frequency_cm-1": 559, "symmetry": "Au (∥ b)", "relative_intensity": 23, "raman_active": false, "kinetic_energy": "P 64%, S 36%", "motion": "stretches P–S"}, {"frequency_cm-1": 560, "symmetry": "Ag", "relative_intensity": null, "raman_active": true, "kinetic_energy": "P 65%, S 35%", "motion": "stretches P–S"}]}, "structure": {"cell": {"a": 6.327, "b": 10.947, "c": 13.342, "beta": 98.81}, "sites": [["Ag", "8f", 0.0412, 0.0821, 0.3651], ["Mg", "4e", 0, 0.4176, 0.25], ["P", "8f", 0.0302, 0.2507, 0.835], ["S", "8f", 0.0648, 0.4168, 0.6198], ["S", "8f", 0.1483, 0.1125, 0.618], ["S", "8f", 0.1508, 0.2768, 0.1226]], "relaxed_in": "r²SCAN+rVV10", "starting_structure": "a calculated one from the Alexandria database"}, "ground_state": {"method": "r²SCAN+rVV10", "program": "dft", "energy_above_hull_meV_per_atom": 0, "magnetic_order": "none"}, "notes_on_the_results": {"notes": ["The Born charges, as means over directions and each element's atoms, are 0.93 for Ag, 2.26 for Mg, 2.22 for P and −1.43 for S. A line's dipole needn't follow from the mean Born charges, since their principal values run from 1.55 to 2.63 for Mg, from 1.20 to 2.75 for P and from −2.32 to −0.74 for S."]}, "run_times": {"this_property": ["r²SCAN+rVV10 finite-difference Γ-point phonons with their ground state (22 atoms, 32 k-points): 2.3 min on 16 vCPUs (AMD EPYC).", "r²SCAN DFPT permittivity and Born charges with their ground state (22 atoms, 32 k-points, further k-points of its own for the field's response): 35 s on 16 vCPUs (AMD EPYC).", "Together these used 46 vCPU-minutes."]}}